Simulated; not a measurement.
{"formula": "Ba2LuO4", "space_group": "I4/mmm", "property": "electric field gradients and quadrupole couplings", "method": {"name": "r²SCAN", "program": "dft", "known_error": "In our tests on 74 crystals, none a known magnet or with a U, 83 quadrupole couplings lay typically 10% from the measured ones, but small ones can be far off, and in four salts with nearly degenerate d orbitals Fe's Mössbauer splittings were mostly 1.6 to 3 times too large."}, "notes": ["The gradients are for atoms at rest. Vzz is the tensor's principal value of largest size. A coupling is the size of eQVzz/h, for the isotope's tabulated quadrupole moment Q (Stone, IAEA, INDC(NDS)-0833, 2021). A site's number counts its element's sites in the structure's order.", "Spin–orbit coupling is left out, which can move the gradients at and beside Lu. In our tests it moved some heavy elements' by next to nothing, and Bi's in Bi₂Se₃ by over half.", "The gradients are those of the magnetic state, whose order, uneven filling of the orbitals or slight distortion can give a site a gradient or an asymmetry that the structure's symmetry forbids. Where it makes a site's atoms differ, the largest is given. An NQR line leaves out the hyperfine field of that order, which would split it.", "The remaining notes are on the crystal's structure and ground state.", "Without a U, r²SCAN can turn an insulating oxide or halide with moments into a metal.", "r²SCAN can give a metal moments that are too large, or that the real one lacks, and can choose the wrong order."], "caution": "Some of these results are doubtful; see the notes after them.", "structure": {"cell": {"a": 4.283, "c": 13.367}, "sites": [["Ba", "4e", 0, 0, 0.356], ["Lu", "2a", 0, 0, 0], ["O", "4c", 0, 0.5, 0], ["O", "4e", 0, 0, 0.1633]], "relaxed_in": "r²SCAN", "starting_structure": "a calculated one from the Alexandria database"}, "values": {"sites": {"Ba": {"Vzz_1e21_V_per_m2": -6.63, "asymmetry": 0.0, "isotope": "137Ba", "quadrupole_coupling_size_MHz": 37.8, "highest_NQR_line_MHz": 18.9}, "Lu": {"Vzz_1e21_V_per_m2": 13.8, "asymmetry": 0.0, "isotope": "175Lu", "quadrupole_coupling_size_MHz": 1164, "highest_NQR_line_MHz": 249}, "O1": {"Vzz_1e21_V_per_m2": 0.83, "asymmetry": 0.68, "Vzz_axis": "along c", "isotope": "17O", "quadrupole_coupling_size_MHz": 0.511, "highest_NQR_line_MHz": 0.142}, "O2": {"Vzz_1e21_V_per_m2": 3.82, "asymmetry": 0.0, "Vzz_axis": "along c (towards a neighbouring Lu)", "isotope": "17O", "quadrupole_coupling_size_MHz": 2.36, "highest_NQR_line_MHz": 0.709}}}, "ground_state": {"method": "r²SCAN", "program": "dft", "energy_above_hull_meV_per_atom": 48, "magnetic_order": "ferromagnetic"}, "notes_on_the_results": {"notes": ["By Löwdin's projections, O1's p orbital along the axis of Vzz holds 1.63 electrons, and the two across it 1.64 each on average; O2's p orbital along the axis of Vzz holds 1.53 electrons, and the two across it 1.68 each on average. These counts move charge from anions to cations, so they compare only between sites with like neighbours, and to about 0.03 electron. In our tests an imbalance of under 0.2 electron followed the gradient poorly.", "At Ba and Lu, a coarser mesh of k-points may change the gradient by up to a quarter, or by 0.04 × 10²¹ V/m² where it is small."]}, "run_times": {"this_property": ["r²SCAN single point with electric field gradients, 2 runs (7 atoms, spin-polarised): 37 s (1,728 k-points) and 41 s (3,200 k-points) on 16 vCPUs (AMD EPYC).", "r²SCAN single point (7 atoms, 784 k-points, spin-polarised): 45 s on 4 vCPUs (AMD EPYC).", "Together these used 24 vCPU-minutes."]}}